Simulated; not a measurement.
{"material": "amorphous Co₈₀B₁₁Si₉", "nominal_atomic_percent": {"B": 11.0, "Co": 80.0, "Si": 9.0}, "how_its_cells_were_made": "The learned potential PET-OMat-S 1.0 cooled 4 melts of about 100 atoms (starting temperature 2500 to 2800 K) at 70 to 76 K/ps, with its pressure corrected to DFT's, to 45% of their starting temperature, and then to 300 K in a few ps. VASP, in r²SCAN at one k-point, with collinear spin from a ferromagnetic start, then relaxed each glass's atoms and volume at 0 K. So fast a quench leaves more disorder than a real glass has, and the composition may really crystallise or unmix.", "cell": "Number 2 of 4. One cell's values scatter about the glass's.", "atoms_in_the_cell": {"B": 11, "Co": 81, "Si": 9}, "structure": {"method": "A learned potential's quench, relaxed in r²SCAN by VASP.", "cubic_cell_side_angstrom": 10.13, "positions_angstrom": {"B": [[9.73, 7.57, 4.27], [1.75, 5.26, 4.71], [8.75, 8.18, 5.71], [3.88, 1.19, 8.37], [6.41, 2.48, 5.57], [9.64, 4.73, 2.56], [5.6, 9.63, 6.26], [2.51, 6.3, 1.52], [7.72, 8.76, 9.58], [0.6, 0.94, 9.51], [4.2, 8.38, 8.62]], "Co": [[5.71, 4.83, 3.09], [7.24, 0.78, 2.41], [8.86, 1.26, 0.53], [6.19, 8.78, 8.11], [4.94, 4.03, 5.3], [0.33, 9.7, 7.56], [0.47, 7.36, 8.75], [3.59, 7.85, 0.29], [6.03, 7.78, 0.29], [4.48, 10.03, 9.71], [3.61, 5.29, 6.96], [5.1, 2.33, 9.54], [9.43, 0.42, 2.93], [9.69, 2.43, 8.61], [4.55, 5.91, 1.13], [7.95, 2.2, 6.91], [8.62, 6.12, 6.74], [1.0, 0.57, 1.34], [10.09, 1.52, 6.17], [3.79, 0.67, 3.44], [8.76, 6.55, 2.71], [8.58, 8.19, 7.79], [9.39, 2.62, 2.32], [5.82, 3.44, 7.41], [2.73, 6.9, 5.17], [4.62, 3.61, 1.48], [4.81, 6.44, 8.78], [6.87, 2.83, 1.37], [6.2, 4.54, 9.7], [3.36, 5.2, 3.3], [6.19, 7.43, 3.06], [9.81, 3.92, 6.8], [8.8, 7.07, 0.21], [0.41, 7.53, 6.17], [1.15, 1.58, 3.75], [7.99, 1.67, 4.48], [2.07, 9.6, 9.32], [3.82, 9.8, 7.23], [5.74, 2.43, 3.59], [1.74, 3.47, 5.71], [7.84, 10.02, 6.14], [4.28, 8.85, 4.74], [10.02, 5.11, 8.93], [0.67, 2.98, 0.5], [5.97, 1.02, 7.69], [8.3, 0.35, 8.41], [10.11, 9.67, 4.98], [0.51, 5.62, 1.07], [9.96, 8.47, 2.34], [9.85, 5.44, 4.71], [1.26, 4.03, 3.14], [7.93, 4.35, 8.12], [6.99, 5.81, 1.38], [3.54, 7.59, 2.8], [1.73, 1.42, 7.79], [7.63, 4.11, 5.59], [1.88, 9.2, 3.5], [8.05, 8.79, 3.88], [5.24, 9.26, 2.02], [6.15, 5.73, 6.74], [2.42, 1.04, 5.55], [2.75, 1.92, 9.91], [9.73, 9.25, 10.02], [7.88, 4.17, 3.26], [6.68, 0.3, 0.1], [6.14, 10.12, 4.27], [4.75, 1.39, 5.62], [6.7, 7.95, 5.74], [4.59, 7.54, 6.69], [1.29, 5.58, 6.88], [1.2, 6.63, 3.2], [1.73, 3.76, 8.46], [2.35, 5.97, 9.41], [7.74, 8.75, 1.57], [4.94, 6.37, 4.71], [2.52, 7.61, 7.73], [8.62, 4.22, 0.52], [2.49, 4.32, 0.95], [1.39, 7.91, 0.89], [3.58, 2.78, 7.23], [2.63, 2.28, 2.05]], "Si": [[3.96, 4.26, 9.21], [7.19, 6.53, 8.75], [7.37, 2.41, 9.24], [7.47, 6.15, 4.57], [3.37, 2.83, 4.15], [3.03, 9.77, 1.45], [2.1, 9.0, 5.91], [4.97, 1.35, 1.52], [9.71, 3.17, 4.57]]}}, "density": {"method": "The volume that VASP's r²SCAN gave after the learned potential's quench.", "known_error": "Against 31 measured amorphous metals it was 3% high on average, and its root-mean-square error in a change was 9%.", "g_per_cm3": 8.22}}